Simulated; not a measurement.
{"formula": "Y2TiO5", "space_group": "Pnma", "property": "point defect", "of": {"defect": "interstitial Ti"}, "method": {"name": "HSE06 supercell at one k-point, with the atoms held where r²SCAN left them after a search in PBEsol, and corrected for its size, with a higher spin's energy counted from its closed shell's by a second code", "program": "VASP 6.6.1, with our DFT code for the band gap and the permittivities, our DFT code for the energy of a higher spin against its closed shell, and pydefect 0.10.1 for the correction", "known_error": "This sort of defect wasn't checked systematically, but donors' levels deeper than 0.1 eV were 0.3 eV from measured ones on average, and anion vacancies' 0.5 eV. None of those checks against measurement had a state whose energy was counted from its closed shell's by a second code, as one is here."}, "notes": ["Charges from +4 to 0 were calculated, in a supercell of 96 atoms whose images lie 10.3 Å apart. There, at one mean-value k-point, away from Γ, VASP relaxed 14 defect structures with PBEsol, and then, with r²SCAN, the best at each charge that the defect held. A relaxation stops, often at its first step in the second functional, once it is predicted to gain under 4 meV more in the first or 8 meV in the second, and that gain is counted. One that runs out of steps may have up to 50 meV left. The size correction (after Kumagai and Oba) uses a static permittivity of 12.9 to 17.0 by axis.", "In such a compound of Ti, HSE06's gap may be too wide as well as too narrow, and the levels' depths err with it.", "The remaining notes are on the crystal's structure and ground state.", "In a wide-gap oxide of Ti, V, Nb, Ta, Mo or W, the gap in r²SCAN is typically 0 to 15% below the measured edge of absorption, by our tests."], "caution": "Some of these results are doubtful; see the notes after them.", "structure": {"cell": {"a": 10.34, "b": 3.687, "c": 11.242}, "sites": [["Y", "4c", 0.1158, 0.25, 0.2232], ["Y", "4c", 0.1363, 0.25, 0.5563], ["Ti", "4c", 0.1735, 0.25, 0.8809], ["O", "4c", 0.0063, 0.25, 0.846], ["O", "4c", 0.2248, 0.25, 0.0429], ["O", "4c", 0.256, 0.25, 0.7299], ["O", "4c", 0.2653, 0.25, 0.3836], ["O", "4c", 0.4944, 0.25, 0.1052]], "relaxed_in": "r²SCAN", "starting_structure": "a calculated one from the Materials Project"}, "values": {"host_band_gap_eV": 5.19, "stable_charges": [4, 3, 2, 1, 0], "further_charges_may_be_stable": true, "transition_levels": [{"charges": "+4/+3", "above_valence_band_eV": 2.45, "below_conduction_band_eV": 2.73}, {"charges": "+3/+2", "above_valence_band_eV": 3.29, "below_conduction_band_eV": 1.9}, {"charges": "+2/+1", "above_valence_band_eV": 4.02, "below_conduction_band_eV": 1.17}, {"charges": "+1/0", "above_valence_band_eV": 4.38, "below_conduction_band_eV": 0.81}]}, "ground_state": {"method": "r²SCAN", "program": "our DFT code", "energy_above_hull_meV_per_atom": 0, "magnetic_order": "none"}, "notes_on_the_results": {"notes": ["VASP then ran HSE06 on five of the defect's structures and on the perfect cell, with the atoms held. Those are the states that were stable in r²SCAN or might become so, and the hybrid hasn't tested any other charge. The valence-band top is the perfect cell's highest level, moved by r²SCAN's step from its k-point to the true top, and the gap of 5.2 eV is HSE06's by our DFT code.", "As the Fermi level rises through the gap, the defect's charge goes from +4 to +3, then +2, then +1, then 0. (+4/+3) lies 2.45 eV above the valence-band top and 2.73 eV below the conduction-band bottom. (+3/+2) lies 3.29 eV above the valence-band top and 1.90 eV below the conduction-band bottom. (+2/+1) lies 4.02 eV above the valence-band top and 1.17 eV below the conduction-band bottom. (+1/0) lies 4.38 eV above the valence-band top and 0.81 eV below the conduction-band bottom. No negative state was found to be stable in the gap.", "At a charge of +4, it has 5 O at 1.81 to 2.09 Å, and one O atom has moved 1.5 Å towards it. At a charge of +3, with one unpaired electron and 77% of the atoms' spin on one Ti, it has 5 O at 1.85 to 2.09 Å, and one O atom has moved 1.4 Å towards it. At a charge of +2, with two unpaired electrons and 70% of the atoms' spin on one Ti, it has 6 O at 2.00 to 2.20 Å. At a charge of +1, with one unpaired electron and 68% of the atoms' spin on one Ti, it has 6 O at 2.02 to 2.23 Å and 2 Ti at 2.46 Å. At a charge of 0, with two unpaired electrons and 72% of the atoms' spin on three Ti, it has 5 O at 1.98 to 2.26 Å.", "Where a closed shell's last filled and first empty orbitals lay close in energy and were at least partly localised, our DFT code relaxed it in r²SCAN both without spin and as a triplet. For the charge of 0, where they lay 0.45 eV apart, the triplet was then relaxed in VASP too, and there it lies 0.05 eV lower than the closed shell, and so takes its place. So the spin at 0 is unsure in r²SCAN. The same test on that triplet gave a quintet, which lies 0.08 eV higher than the triplet. So the spin at 0 is unsure in r²SCAN. Our DFT code then ran HSE06 on both spins, each held at its own structure in r²SCAN. The higher spin's energy is VASP's for the closed shell plus our DFT code's difference, and its atoms' spins are our DFT code's, by Hirshfeld's partition. In HSE06 the triplet at 0 is 0.74 eV lower than the closed shell, and takes its place. In HSE06 the quintet at 0 is 0.70 eV lower than the closed shell. No state with opposed spins and no net moment was sought.", "Where Ti has a partly filled d or f shell, its levels are less sure, since its structures and spins are r²SCAN's, and a hybrid too can misplace such a shell. No run was made at a negative charge, since the search stops where PBEsol shows no level of the defect's own for more electrons, so such a state isn't ruled out.", "Each charge's spin was chosen in PBEsol, unless a triplet was run as above, and at a k-point that splits degenerate levels, so a higher one may be the true one. Only its likeliest places were calculated, so a lower one may have been missed. Only the nearest neighbours are listed, so longer bonds may be left out."]}, "run_times": {"this_property": ["Our DFT code, r²SCAN single point (32 atoms, 24 k-points): 18 s on 4 vCPUs (AMD EPYC).", "Our DFT code, HSE06 single point with band energies (32 atoms, 12 k-points, bands at 3 k-points): 1.8 min on 16 vCPUs (AMD EPYC).", "Our DFT code, r²SCAN single point with band energies (32 atoms, 48 k-points, bands at 4 k-points): 40 s on 4 vCPUs (AMD EPYC).", "Our DFT code, r²SCAN DFPT Γ-point phonons, permittivity and Born charges with their ground state (32 atoms, 24 k-points, further k-points of its own for the field's response): 83 s on 16 vCPUs (AMD EPYC).", "pydefect, finite-size charge corrections, 20 runs: 2 to 3 s each on 4 vCPUs, summing to 48 s.", "Our DFT code, r²SCAN relaxation of a supercell's atoms, to compare its spins, 4 runs (97 atoms, 1 k-point): from 80 s (2 steps) to 9.0 min (spin-polarised, 5 steps) on 4 vCPUs (Intel Xeon), summing to 24 min.", "Our DFT code, HSE06 single point of a supercell, to compare its spins, 3 runs (97 atoms, 1 k-point): from 4.5 min to 44 min (spin-polarised) on 4 vCPUs (Intel Xeon), summing to 92 min.", "Its runs, timed or not, include those on the perfect crystal, and the semilocal search for the defect's structures."]}}